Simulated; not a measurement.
{"formula": "BaMgSnAs2", "space_group": "Cmc2_1", "property": "refractive index and optical absorption", "method": {"name": "r²SCAN+rVV10 by independent particles, moved to HSE06's gap, without excitons, local fields, phonons or spin–orbit coupling", "program": "dft", "known_error": "In our tests on 54 crystals with direct gaps over 1.2 eV, it missed the refractive index measured below the gap by 3% on average, while Abbe numbers were about a quarter too high, and absorption near the edge was often only half the measured."}, "notes": ["The onsets share the error of HSE06's gap. In our tests on 150 semiconductors to which it gave 1 to 4 eV, HSE06 missed the measured gap by 0.3 eV on average, and was up to about 1 eV too narrow in ionic ones.", "Coordinates of k are in the reciprocal axes of the conventional cell."], "caution": "Some of these results are doubtful; see the notes after them.", "values": {"refractive_index_at_long_wavelengths": 3.1, "electronic_permittivity": 9.61, "refractive_index_at_589_nm": 3.71, "refractive_index_at_589_nm_by_polarisation": {"along a": 3.96, "along b": 3.6, "along c": 3.57}, "birefringence_at_long_wavelengths": 0.134, "birefringence_at_589_nm": 0.389, "abbe_number": null, "onset_of_direct_absorption_at_1_per_μm_eV": 1.57, "onset_above_band_gap_eV": 0.38, "onset_of_direct_absorption_at_10_per_μm_eV": 2.34, "direct_absorption_at_589_nm_per_μm": 7.6, "efficiency_of_an_ideal_solar_cell_0.5_μm_thick_by_direct_absorption_percent": 21.4}, "structure": {"cell": {"a": 4.304, "b": 15.207, "c": 9.142}, "sites": [["Ba", "4a", 0, 0.18, 0], ["Mg", "4a", 0, 0.4167, 0.18], ["Sn", "4a", 0, 0.0912, 0.378], ["As", "4a", 0, 0.1809, 0.6379], ["As", "4a", 0, 0.4819, 0.4474]], "relaxed_in": "r²SCAN+rVV10", "starting_structure": "a calculated one from the Open Quantum Materials Database"}, "ground_state": {"method": "r²SCAN+rVV10", "program": "dft", "energy_above_hull_meV_per_atom": 59, "magnetic_order": "none"}, "notes_on_the_results": {"notes": ["Every transition is moved up by 0.26 eV, which makes the least direct gap 1.56 eV, as in HSE06. The band gap in HSE06 is 1.20 eV, and without phonons nothing is absorbed between the two.", "The transition across r²SCAN+rVV10's least direct gap, at a point near k = (0, 0.41, 0.28), is weak: its Kane energy 2|p|²/m is 0.15 eV, as a mean over polarisations (0.00 along a, 0.02 along b and 0.43 along c). The first transition at that point whose mean Kane energy is 1 eV or more lies 1.31 eV higher.", "Some polarisation reaches 1 per μm at 1.56 eV, and at 1.76 eV all of them do, a spread of 0.19 eV. By axis, it is first reached at 1.76 eV along a, 1.57 eV along b and 1.56 eV along c.", "Up to 9 eV, the mean ε₂, smoothed by 0.1 eV, has a peak of 17 at 3.4 eV.", "Light of 589 nm lies above the direct gap, so the index there is the real part of a complex one, which we haven't tested and which can change fast with the wavelength. The mean index rises by 0.3810 from 656 to 486 nm, for an Abbe number of 7.1, which doesn't count, since the crystal absorbs at or near those wavelengths.", "Sunlight (AM1.5G) offers 40.1 mA/cm² above the band gap of 1.20 eV, of which a film 500 nm thick on a mirror, with no reflection at its front, absorbs 26.1 by direct transitions. With only the radiative loss of a perfect absorber with that gap, a film's efficiency would be 21.4%. With so indirect a gap a real film also absorbs with a phonon's help, as silicon does, and could be far more efficient.", "Spin–orbit coupling, which is left out, narrows the least direct gap by 0.05 eV, and may move the onsets by as much.", "The remaining notes are on the crystal's structure and ground state.", "The crystal's relaxation moved far from the starting structure.", "At its size, the gap in r²SCAN+rVV10 is typically 20 to 40% too narrow, by our tests, and can be under half the real one."]}, "run_times": {"this_property": ["HSE06 single point with band energies (10 atoms, 60 k-points, bands at 6 k-points): 34 s on 16 vCPUs (AMD EPYC).", "r²SCAN+rVV10 single point with independent-particle optics (10 atoms, 120 k-points, 60-point k-mesh for the optics, 127 bands, k·p interpolation between the k-points): 87 s on 4 vCPUs (AMD EPYC).", "r²SCAN+rVV10 single point with independent-particle optics (10 atoms, 120 k-points, 1 k-point for the optics, 27 empty bands): 72 s on 4 vCPUs (AMD EPYC).", "Together these used 20 vCPU-minutes."]}}